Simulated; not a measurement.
{"formula": "C2H8Fe2N8O7S4", "space_group": "P-1", "property": "orbital make-up of the electronic states", "method": {"name": "r²SCAN+rVV10, with Löwdin's projections of the states", "program": "our DFT code", "known_error": "In our tests on 61 crystals, our DFT code and VASP agreed within 0.05 eV on a centre and 1 point on a share nine times in ten, but another choice of orbitals often changes a share by 10 to 60% of itself, and typically moves a centre by 0.1 eV, or by 0.3 for an early metal's d and 0.7 for a metal's p."}, "notes": ["Our DFT code projects the states on free atoms' orbitals, made orthogonal by Löwdin's method, and our own script averages over energy, so counts and shares are approximate.", "A shell's centre is the mean energy of the middle 80% of its filled states, over all its element's atoms, and its marks are the means around their 10% and 90% points. Its count includes its share of the bonds, so a formally empty shell has one too.", "Energies are from the valence-band top, and states are counted down to −12 eV. A shell may have gaps between its marks, so its centre is a mean and needn't be a level. Weight in a distant band can pull a mark far out, and the centre too.", "The shares of the highest filled and the lowest empty state are means over any states that are degenerate with them. Those within 0.3 eV can differ, since a flatter band nearby can outweigh that state.", "The rest of the states lies in shells that aren't named, such as most elements' outer s, or in no orbital, as between the atoms. Most metals' empty p shells aren't projected on, so their neighbours' counts and shares take in part of that weight.", "The remaining notes are on the crystal's structure and ground state.", "Without a U, the gap in r²SCAN+rVV10 of a compound with moments on an open d shell can be several times too narrow.", "r²SCAN+rVV10 can choose the wrong magnetic order, or give one to a crystal that really has none."], "caution": "Some of these results are doubtful; see the notes after them.", "structure": {"cell": {"a": 6.226, "b": 10.239, "c": 12.039, "alpha": 87.33, "beta": 87.84, "gamma": 88.35}, "sites": [["Fe", "2i", 0.0998, 0.0052, 0.3969], ["Fe", "2i", 0.2407, 0.233, 0.98], ["C", "2i", 0.2797, 0.3514, 0.7239], ["C", "2i", 0.4132, 0.3758, 0.175], ["O", "2i", 0.0923, 0.6542, 0.6546], ["O", "2i", 0.0828, 0.9108, 0.8041], ["O", "2i", 0.1622, 0.8767, 0.046], ["O", "2i", 0.1916, 0.6021, 0.4634], ["O", "2i", 0.3806, 0.7707, 0.5545], ["O", "2i", 0.4602, 0.0581, 0.1268], ["O", "2i", 0.4578, 0.0417, 0.6372], ["N", "2i", 0.0073, 0.8149, 0.0453], ["N", "2i", 0.0277, 0.9482, 0.717], ["N", "2i", 0.0682, 0.3629, 0.7385], ["N", "2i", 0.3484, 0.3315, 0.2748], ["N", "2i", 0.3618, 0.9743, 0.3851], ["N", "2i", 0.3704, 0.3988, 0.6297], ["N", "2i", 0.3839, 0.1301, 0.0613], ["N", "2i", 0.3797, 0.6173, 0.8526], ["H", "2i", -0.0033, 0.3294, 0.8102], ["H", "2i", 0.0245, 0.6021, 0.3244], ["H", "2i", 0.1882, 0.3297, 0.2947], ["H", "2i", 0.2795, 0.4412, 0.5691], ["H", "2i", 0.2662, 0.6371, 0.795], ["H", "2i", 0.3354, 0.5734, 0.9269], ["H", "2i", 0.4543, 0.2978, 0.3331], ["H", "2i", 0.4703, 0.6151, 0.3875], ["S", "2i", 0.0636, 0.1648, 0.5163], ["S", "2i", 0.1797, 0.7035, 0.5465], ["S", "2i", 0.2173, 0.4213, 0.0786], ["S", "2i", 0.4456, 0.2775, 0.8217]], "relaxed_in": "r²SCAN+rVV10", "starting_structure": "a measured one from the Crystallography Open Database"}, "values": {"filled_shells": {"Fe 3d": {"electrons_per_atom": 6.4, "centre_eV": -1.94, "lower_mark_eV": -5.6, "upper_mark_eV": -0.4}, "C 2p": {"electrons_per_atom": 1.9, "centre_eV": -6.46, "lower_mark_eV": -9.8, "upper_mark_eV": -4.6}, "O 2p": {"electrons_per_atom": 4.3, "centre_eV": -5.23, "lower_mark_eV": -8.1, "upper_mark_eV": -1.3}, "N 2p": {"electrons_per_atom": 3.5, "centre_eV": -6.31, "lower_mark_eV": -9.7, "upper_mark_eV": -1.3}, "H 1s": {"electrons_per_atom": 0.5, "centre_eV": -8.59, "lower_mark_eV": -11.0, "upper_mark_eV": -5.6}, "S 3p": {"electrons_per_atom": 3.7, "centre_eV": -3.03, "lower_mark_eV": -7.1, "upper_mark_eV": -0.5}}, "shares_within_0.3_eV_of_the_valence_band_top_percent": {"S 3p": 31, "Fe 3d": 25, "N 2p": 20, "O 2p": 19, "C 2p": 1, "the rest": 5}, "shares_within_0.3_eV_of_the_conduction_band_bottom_percent": {"Fe 3d": 65, "S 3p": 15, "N 2p": 8, "O 2p": 4, "C 2p": 1, "the rest": 6}, "shares_of_the_highest_filled_state_percent": {"S 3p": 31, "N 2p": 24, "O 2p": 23, "Fe 3d": 18, "the rest": 3}, "shares_of_the_lowest_empty_state_percent": {"Fe 3d": 63, "S 3p": 21, "N 2p": 5, "O 2p": 4, "the rest": 7}}, "ground_state": {"method": "r²SCAN+rVV10", "program": "our DFT code", "energy_above_hull_meV_per_atom": 337, "magnetic_order": "antiferromagnetic"}, "notes_on_the_results": {"notes": ["What a shell has below the lowest energy that is counted, as in the 2s bands of N, O and F, is left out, so its count can be short. That limit may run through a band here, so the marks and centres of H 1s may depend on it."]}, "run_times": {"this_property": ["Our DFT code, r²SCAN+rVV10 single point with density of states (62 atoms, 36 k-points, 270-point k-mesh for the density of states, spin-polarised): 20 min on 16 vCPUs (Intel Xeon)."]}}